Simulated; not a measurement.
{"formula": "MnAl2I6Br2", "space_group": "C2/m", "property": "refractive index and optical absorption", "method": {"name": "r²SCAN+U+rVV10 by independent particles, moved to HSE06's gap, without excitons, local fields, phonons or spin–orbit coupling", "program": "dft", "known_error": "We have no test on magnets, and in our tests on 54 other crystals with direct gaps over 1.2 eV, it missed the refractive index measured below the gap by 3% on average."}, "notes": ["In a magnet one shift for all transitions is crude, and those within an ion's own shell, which colour many such crystals, are missing. Local fields would lower the index and the absorption most for light polarised perpendicular to its chains. If p, d or f levels of I form a band edge, spin–orbit coupling mixes them, which can brighten a weak or forbidden transition, though not one that parity forbids, and can shrink the spread between polarisations.", "Spin–orbit coupling, which is left out, narrows the band gap by an estimated 0.08 eV, and may move the onsets by as much.", "The onsets share the error of HSE06's gap. We have no test on such magnets, and in our tests on 44 magnetic insulators of 3d metals HSE06 missed the measured gap by 0.7 eV on average.", "The remaining notes are on the crystal's structure and ground state.", "In our tests on five chlorides and bromides, the gap in r²SCAN with a U was up to 1.5 eV too narrow.", "r²SCAN+U+rVV10 can choose the wrong magnetic order, or give one to a crystal that really has none."], "caution": "The crystal's structure or ground state is in some doubt; see the notes after the results.", "structure": {"cell": {"a": 13.042, "b": 9.85, "c": 6.494, "beta": 95.32}, "sites": [["Mn", "2a", 0, 0, 0], ["Al", "4i", 0.1964, 0, 0.6319], ["I", "4i", 0.3844, 0, 0.7459], ["I", "8j", 0.1018, 0.2043, 0.7707], ["Br", "4i", 0.1789, 0, 0.2705]], "relaxed_in": "r²SCAN+U+rVV10 (U = 1.7 eV on Mn)", "starting_structure": "a calculated one from the Open Quantum Materials Database"}, "values": {"refractive_index_at_long_wavelengths": 1.97, "electronic_permittivity": 3.88, "refractive_index_at_589_nm": 2.03, "refractive_index_at_589_nm_by_polarisation": {"at 19° from c": 2.0, "along b": 2.03, "at 13° from a": 2.07}, "birefringence_at_long_wavelengths": 0.064, "birefringence_at_589_nm": 0.071, "abbe_number": 22, "onset_of_direct_absorption_at_1_per_μm_eV": 4.19, "onset_above_band_gap_eV": 0.38, "onset_of_direct_absorption_at_10_per_μm_eV": 4.65, "direct_absorption_at_589_nm_per_μm": 0, "efficiency_of_an_ideal_solar_cell_0.5_μm_thick_by_direct_absorption_percent": 0.0}, "ground_state": {"method": "r²SCAN+U+rVV10", "program": "dft", "energy_above_hull_meV_per_atom": 4, "magnetic_order": "antiferromagnetic", "kind_of_order_is_decided_in_this_method": false}, "notes_on_the_results": {"notes": ["Every transition is moved up by 0.59 eV, which makes the least direct gap 3.93 eV, as in HSE06. The band gap in HSE06 is 3.80 eV, and without phonons nothing is absorbed between the two.", "The transition across r²SCAN+U+rVV10's least direct gap is forbidden or nearly so: its Kane energy 2|p|²/m is under 0.01 eV. The first transition at that point whose mean Kane energy is 1 eV or more lies 0.98 eV higher.", "Some polarisation reaches 1 per μm at 4.11 eV, and at 4.20 eV all of them do, a spread of 0.09 eV. The first polarisation lies along b and the last at 17° from a, 90° apart. In between, the strongest absorption falls back to 1.2 per μm, at 4.16 eV.", "Up to 11 eV, the mean ε₂, smoothed by 0.1 eV, has a peak of 6.6 at 7.7 eV.", "The remaining notes are on the crystal's structure and ground state.", "The magnetic order is undecided, since the lowest states are too close to rank with confidence.", "The gap depends on the order: in r²SCAN+U+rVV10 and on the same k-points, another state, with a net moment of 5.0 μB per formula unit, has a gap that is 0.11 eV narrower."]}, "run_times": {"this_property": ["HSE06 single point (22 atoms, 2×2×2 k-mesh, spin-polarised): 21 s on 32 vCPUs (Intel Xeon).", "r²SCAN+U+rVV10 single point with independent-particle optics (22 atoms, 45 k-points, 286 bands, k·p interpolation between the k-points, spin-polarised): 4.4 min on 16 vCPUs (Intel Xeon).", "r²SCAN+U+rVV10 single point with independent-particle optics (22 atoms, 45 k-points, 1 k-point for the optics, 65 empty bands, spin-polarised): 1.8 min on 16 vCPUs (Intel Xeon).", "Together these used 1.8 vCPU-hours."]}}